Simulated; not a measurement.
{"formula": "Cu2InAlS4", "space_group": "I-42m", "property": "self-trapping of a carrier as a small polaron", "of": {"carrier": "hole"}, "method": {"name": "r²SCAN supercell at one k-point, searched from several distortions in PBEsol, with the carrier's self-interaction avoided by taking its energy from an orbital of the distorted, neutral cell and its forces from a run with a twentieth of it", "program": "VASP 6.6.1, with our DFT code for the permittivities", "known_error": "In 34 cases in oxides and halides, of which only three were free holes, it agreed with measurement on whether a carrier traps itself."}, "notes": ["A starting distortion around a single atom was calculated for Cu and S, and for no other element.", "The remaining notes are on the crystal's structure and ground state.", "r²SCAN puts Cu's and Ag's filled d levels too high, so such a compound's gap is typically 0.6 to 1.1 eV too narrow, and can close."], "values": {"trapping_energy_eV": 0.0}, "structure": {"cell": {"a": 5.416, "c": 10.739}, "sites": [["Cu", "4d", 0, 0.5, 0.25], ["In", "2a", 0, 0, 0], ["Al", "2b", 0, 0, 0.5], ["S", "8i", 0.2325, 0.2325, 0.3689]], "relaxed_in": "r²SCAN", "starting_structure": "a calculated one from the Alexandria database"}, "ground_state": {"method": "r²SCAN", "program": "our DFT code", "energy_above_hull_meV_per_atom": 4, "magnetic_order": "none"}, "notes_on_the_results": {"notes": ["The supercell has 48 atoms, and its images lie 10.1 Å apart. In that cell, at one mean-value k-point, away from Γ, VASP relaxed five starting distortions with PBEsol, in which none bound the hole, and then the likeliest of them with r²SCAN. In r²SCAN, at that k-point, the undistorted cell's highest filled orbital is 71% on Cu and 28% on S, counting only what lies within spheres about the atoms.", "No self-trapped hole was found. From the likeliest starting structure it spread too far to count as localised in both functionals, even when the forces that it exerts on the atoms were artificially increased. So the trapping energy is given as 0. A large polaron, wider than the cell, isn't ruled out."]}, "run_times": {"this_property": ["Our DFT code, r²SCAN single point (8 atoms, 75 k-points): 8 s on 4 vCPUs (AMD EPYC).", "Our DFT code, r²SCAN DFPT Γ-point phonons, permittivity and Born charges with their ground state (8 atoms, 147 k-points, 9×9×9 k-mesh for the density and further k-points of its own for the field's response): 49 s on 16 vCPUs (AMD EPYC)."]}}